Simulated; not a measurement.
{"property": "how strain changes a hop's barrier", "host": "monoclinic HfO2", "formula": "HfO2", "defect": "an interstitial Mo", "symbol": "Mo_i", "method": "Plane-wave PAW DFT, in a supercell of 144 sites with one k-point away from Γ, Gaussian smearing of 0.01 eV and no symmetry, at 0 K and without vibrations, dispersion or spin–orbit coupling. The starts are the lowest form and the highest saddle of the lowest path for long-range travel that a search with elastic bands had found in r²SCAN, without strain and with an older build. r²SCAN relaxed the atoms to 0.005 eV/Å without strain, and to 0.01 at each strain of the series. The saddle, to twice those forces, came from a minimum-mode search that tested its curvature and order once but not its ends, and was mostly followed by relaxations across that mode and our own Newton steps along it. HSE06 and PBEsol each moved the atoms again, without strain. Each method has its own lattice and elastic constants, and its cutoff's middle is 570 eV in r²SCAN, 510 eV in HSE06 and 510 eV in PBEsol. Each relaxed cell was searched for lower electronic states, with an open shell's net spin held. A strained one starts from the unstrained structure and magnetic order, so another form may come lower under strain. Dipoles come from the stress less the perfect supercell's, averaged over the defect's own symmetry. Charged formation energies have Kumagai and Oba's correction, with r²SCAN's static permittivity and its slope in the strain. Their dipoles take the band edge's own slope, in place of the program's estimated offset. A barrier is a plain difference of energies.", "known_error": "This kind missed its check against measurements. The main methods missed five measured migration volumes, all small, by 93% of their mean size on average. Only one was in a host with a gap, germanium, where r²SCAN has the right sign but over twice the size. No saddle's anisotropy was checked. A migration volume can depend on the supercell's size, mostly in oxides and Ge. In r²SCAN a larger supercell changed 13 of 77 migration volumes by over 10% and 0.5 Å³, with a median of 19% among those. Ten of them were among the 32 in oxides, and two among the five in Ge.", "definitions": "Strain and stress are positive in tension. The conventional cell's a lies along x and its b in the plane of x and y, and tensors are listed as xx, yy, zz, yz, xz and xy. The elastic dipole is minus the formation energy's slope in the strain, with the atoms' chemical potentials fixed. The relaxation volume is that energy's slope in the pressure, where 1 Å³ is 6.24 meV/GPa. It's the crystal's change of volume at a fixed number of sites. An atom's listed neighbours are only its nearest, and may leave out bonds that are over about a tenth longer. A charged defect's values depend on where its electrons go, and have the Fermi level tied to the valence band's top unless they name the conduction band. Where a strain splits either edge, dipoles and slopes take its mean. The barrier is the saddle's energy over the lowest form's, which needn't lie beside it, and leaves out the defect's formation. The migration dipole is the saddle's less the mean over the lowest form's orientations, and a positive migration volume means that pressure raises the barrier. Under biaxial strain the crystal is a film on the named plane with a free face, and under uniaxial stress a bar along the named direction with free sides, both by linear elasticity.", "notes": ["Another saddle on the path lay within 0.15 eV of this one, and could become the highest under strain.", "Another path's top lay within 0.15 eV of this saddle, and could come lower under strain.", "This charge needn't be the stable one at a given Fermi level.", "Without strain, one such path runs only along one line, or any equivalent one, and the search found none as low that spreads further.", "All the methods share a supercell and k-point that needn't have the host's symmetry. Where an unpaired electron has nearly equal orbitals to choose from, that can pick one or turn the dipole."], "host_crystal": {"space_group": "P2_1/c", "a_b_c_Å": {"r²SCAN": [5.113, 5.182, 5.295], "HSE06": [5.127, 5.174, 5.302], "PBEsol": [5.096, 5.177, 5.271]}, "β_in_r²SCAN_degrees": 99.5, "volume_per_atom_Å3": {"r²SCAN": 11.53, "HSE06": 11.56, "PBEsol": 11.43}, "bulk_modulus_GPa": {"r²SCAN": 195, "HSE06": 209, "PBEsol": 185}, "elastic_constants_in_r²SCAN_GPa": {"C11": 346, "C12": 180, "C13": 97, "C15": 48, "C22": 431, "C23": 173, "C25": -9, "C33": 280, "C35": 8, "C44": 96, "C46": -11, "C55": 100, "C66": 142}, "band_gap_eV": {"r²SCAN": 4.59, "HSE06": 5.72, "PBEsol": 3.97}, "gap_under_pressure_meV_per_GPa": {"r²SCAN": 5.4, "HSE06": 0.4, "PBEsol": 9.3}}, "lowest_form": {"charge": 2, "net_spin_μB": 2, "structure_in_r²SCAN": {"point_group_within_0.04_Å": "-1", "in_words": "One Mo lies between the sites, with 4 O at 2.05 to 2.09 Å, 2 O at 2.39 Å and 2 Hf at 2.57 Å. The host's other largest moves are Hf by 0.30 Å and Hf by 0.30 Å. The largest moments, in μB, are 1.48 on Mo.", "nearest_atoms_Å": ["Mo 0.00 0.00 0.00", "O -0.01 -0.90 -1.84", "O 0.01 0.90 1.84", "O -0.56 -1.79 0.91", "O 0.56 1.79 -0.91", "O 2.08 -1.16 -0.09", "O -2.08 1.16 0.09", "Hf 1.88 0.26 -1.74", "Hf -1.88 -0.26 1.74"]}, "Bader_charges_and_volumes_in_r²SCAN": "Mo +1.43 e and 12.1 Å³; the perfect host's Hf +2.73 e and 9.8 Å³; the perfect host's O -1.36 e and 12.4 Å³", "elastic_dipole_eV": {"r²SCAN": [0.8, 18.7, 14.0, -0.4, -4.3, 8.5], "HSE06": [1.0, 18.3, 15.1, -0.6, -4.7, 8.7], "PBEsol": [-0.9, 16.6, 12.3, -0.6, -4.3, 8.4]}, "relaxation_volume_Å3": {"r²SCAN": 8.1, "HSE06": 8.2, "PBEsol": 7.0}, "relaxation_volume_with_the_Fermi_level_at_the_conduction_band_Å3": {"r²SCAN": 9.8, "HSE06": 8.3, "PBEsol": 10.0}}, "saddle": {"charge": 2, "net_spin_μB": 2, "structure_in_r²SCAN": {"point_group_within_0.04_Å": "1", "in_words": "One Mo lies between the sites, with 6 O at 1.95 to 2.30 Å and 4 Hf at 2.74 to 2.79 Å. One O has 1 Mo at 1.95 Å and 2 Hf at 2.09 to 2.10 Å, and lies 0.57 Å from a site of O, which in the perfect crystal has 3 neighbours at a mean 2.08 Å. The host's other largest moves are Hf by 0.87 Å, O by 0.67 Å, O by 0.39 Å and O by 0.35 Å. The largest moments, in μB, are 1.23 on Mo and 0.13 on O.", "nearest_atoms_Å": ["O -0.57 0.79 -0.03", "Mo 0.57 -0.79 0.03", "O 1.87 -2.09 0.82", "O -0.70 -2.13 -0.89", "Hf 1.01 2.02 -0.64", "Hf -2.15 -0.58 -0.22", "O -1.04 -1.33 1.43", "O 1.93 0.74 1.00", "O 1.96 -1.59 -1.62", "Hf 0.14 -0.42 2.75", "Hf 3.34 -0.63 -0.09", "Hf 1.07 -3.46 -0.61", "O -1.25 -1.71 3.99"]}, "Bader_charges_and_volumes_in_r²SCAN": "Mo +1.41 e and 12.3 Å³; O -1.24 e and 11.5 Å³", "elastic_dipole_eV": {"r²SCAN": [23.5, 25.9, 25.8, 1.4, 8.4, -9.4], "HSE06": [22.5, 24.6, 26.7, 1.4, 8.3, -9.8], "PBEsol": [20.8, 25.1, 22.8, 1.3, 8.6, -8.7]}, "relaxation_volume_Å3": {"r²SCAN": 18.8, "HSE06": 17.9, "PBEsol": 17.1}, "relaxation_volume_with_the_Fermi_level_at_the_conduction_band_Å3": {"r²SCAN": 20.6, "HSE06": 18.0, "PBEsol": 20.1}}, "hop": {"largest_moves_between_its_ends": "Mo by (0.0, 0.4, 2.5) Å and Hf by (-0.9, -0.4, 1.5) Å", "barrier_eV": {"r²SCAN": 2.89, "HSE06": 2.81, "PBEsol": 2.62}, "migration_dipole_eV": {"r²SCAN": [22.7, 7.2, 11.9, 1.4, 12.7, -9.4], "HSE06": [21.5, 6.3, 11.6, 1.4, 12.9, -9.8], "PBEsol": [21.7, 8.5, 10.6, 1.3, 12.9, -8.7]}, "migration_volume_Å3": {"r²SCAN": 10.8, "HSE06": 9.7, "PBEsol": 10.1}, "slopes_of_the_barrier": {"meV_per_%_of_biaxial_strain": {"(0 0 1)": {"r²SCAN": -146, "HSE06": -126, "PBEsol": -167}}, "meV_per_%_of_strain_under_uniaxial_stress": {"[1 0 0]": {"r²SCAN": -123, "HSE06": -113, "PBEsol": -107}}}, "classical_rates_with_an_assumed_prefactor_of_1e13_per_s": {"at_400_°C": {"log10_of_hops_per_s": {"r²SCAN": -8.6, "HSE06": -8.0, "PBEsol": -6.6}, "factor_at_1_GPa_of_pressure": {"r²SCAN": 0.31, "HSE06": 0.35, "PBEsol": 0.34}, "range_of_the_methods_in_decades": 2.0}, "at_1000_°C": {"log10_of_hops_per_s": {"r²SCAN": 1.6, "HSE06": 1.9, "PBEsol": 2.6}, "factor_at_1_GPa_of_pressure": {"r²SCAN": 0.54, "HSE06": 0.58, "PBEsol": 0.56}, "range_of_the_methods_in_decades": 1.1}}}, "agreement_of_the_methods": "Each of the defect's volumes and slopes has 3 methods. Of the 7 that aren't close to zero, they agree on every sign, and their range is a median 13% of the largest size.", "series_in_r²SCAN": {"hydrostatic_pressure": {"volume_change_%": [-1.5, 0.0, 1.5], "pressure_GPa": [2.81, 0.0, -3.03], "lowest_form": {"mean_distance_from_Mo_to_its_4_nearest_O_Å": [2.067, 2.07, 2.074]}, "saddle": {"mean_distance_from_Mo_to_its_3_nearest_O_Å": [1.999, 2.004, 2.008]}, "barrier_eV": [3.087, 2.887, 2.7]}, "biaxial_strain_on_(0 0 1)": {"strain_%": [-2.0, -1.0, 0.0, 1.0, 2.0], "stress_GPa": [-8.93, -4.41, 0.0, 4.25, 8.31], "volume_change_per_unit_strain": 1.05, "lowest_form": {"mean_distance_from_Mo_to_its_4_nearest_O_Å": [2.073, 2.071, 2.07, 2.069, 2.068]}, "saddle": {"mean_distance_from_Mo_to_its_3_nearest_O_Å": [2.008, 2.004, 2.004, 2.008, 2.015]}, "barrier_eV": [3.166, 3.034, 2.887, 2.733, 2.549]}, "uniaxial_stress_along_[1 0 0]": {"strain_%": [-1.0, 0.0, 1.0], "stress_GPa": [-2.36, 0.0, 2.48], "volume_change_per_unit_strain": 0.52, "lowest_form": {"mean_distance_from_Mo_to_its_4_nearest_O_Å": [2.072, 2.07, 2.068]}, "saddle": {"mean_distance_from_Mo_to_its_3_nearest_O_Å": [2.004, 2.004, 2.003]}, "barrier_eV": [3.01, 2.887, 2.765]}}, "run_times": ["r²SCAN relaxation and search for lower states of the perfect supercell, in the DFT code (144 atoms): 178 s on 16 vCPUs (AMD EPYC).", "r²SCAN relaxation and search for lower states, in the DFT code (145 atoms): 506 s on 16 vCPUs (Intel Xeon).", "r²SCAN relaxations and searches for lower states under strain of the perfect supercell, in the DFT code, 3 runs (144 atoms): 237 to 475 s each on 16 vCPUs (AMD EPYC).", "r²SCAN relaxations and searches for lower states under strain, in the DFT code (145 atoms): 4,008 s on 16 vCPUs (AMD EPYC).", "r²SCAN saddle search and search for lower states, in the DFT code (145 atoms): 1,753 s on 16 vCPUs (AMD EPYC).", "r²SCAN saddle searches and searches for lower states under strain, in the DFT code (145 atoms): 11,076 s on 16 vCPUs (Intel Xeon).", "HSE06 relaxation and search for lower states of the perfect supercell, in the DFT code (144 atoms): 42 s on one H200.", "HSE06 relaxation and search for lower states, in the DFT code (145 atoms): 60 s on one H200.", "HSE06 saddle search and search for lower states, in the DFT code (145 atoms): 55 s on one H200.", "PBEsol relaxation and search for lower states of the perfect supercell, in the DFT code (144 atoms): 105 s on 8 vCPUs (AMD EPYC).", "PBEsol relaxation and search for lower states, in the DFT code (145 atoms): 466 s on 8 vCPUs (AMD EPYC).", "PBEsol saddle search and search for lower states, in the DFT code (145 atoms): 288 s on 8 vCPUs (AMD EPYC)."]}